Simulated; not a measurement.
{"formula": "Ag2MgSnS4", "space_group": "I-4", "property": "lattice thermal conductivity", "of": {"temperature_K": 600}, "method": {"name": "the phonons' Boltzmann equation with three-phonon, four-phonon and isotope scattering, and wave-like tunnelling between branches, on forces from r²SCAN", "program": "The DFT code, phono3py 4.13 and FourPhonon 1.3, with our own scripts for the force constants", "known_error": "In our tests near 300 K, some in PBEsol, crystals that were too anharmonic for this method or had imaginary modes came out at 0.3 to 4 times the measured value."}, "notes": ["The crystal is taken as perfectly ordered, and any mixing of its elements on one kind of site, as in a solid solution, would usually lower the conductivity, and greatly if their masses differ widely.", "An element's sites are numbered in the order in which the structure lists them.", "Wavevectors q are in the reciprocal axes of the conventional cell.", "The values leave out spin–orbit coupling.", "The remaining notes are on the crystal's structure and ground state.", "r²SCAN puts Cu's and Ag's filled d levels too high, so such a compound's gap is typically 0.6 to 1.1 eV too narrow, and can close."], "caution": "Some of these results are doubtful; see the notes after them.", "structure": {"cell": {"a": 5.84, "c": 11.214}, "sites": [["Ag", "2a", 0, 0, 0], ["Ag", "2c", 0, 0.5, 0.25], ["Mg", "2b", 0, 0, 0.5], ["Sn", "2d", 0, 0.5, 0.75], ["S", "8g", 0.2306, 0.254, 0.6254]], "relaxed_in": "r²SCAN", "starting_structure": "a calculated one from the Alexandria database"}, "values": {"conductivity_W_per_m_K": null}, "ground_state": {"method": "r²SCAN", "program": "dft", "energy_above_hull_meV_per_atom": 5, "magnetic_order": "none"}, "notes_on_the_results": {"notes": ["The conductivity isn't settled, since in displacements as large as thermal motion's at 600 K the cubic forces are 32.3% of the harmonic ones, and we trust force constants of the lattice at rest only up to 30%. The fitted force constants give no imaginary phonon.", "Its phonons' widths are on average 12.3% of their frequencies, where we trust this perturbation theory only up to 8%. Without four-phonon scattering, whose calculated rates are unsure once they are so high, the mean width would be 7.0%. The solution itself came to 0.43 W/(m K), as a mean over directions. That and the figures below may be far off, and count as no values. In our tests, crystals that were too anharmonic mostly came out at 0.4 to 0.9 times their measured conductivities, but CuI at 4 times. The force constants were fitted to the forces in 178 randomly displaced supercells, with Born charges found by perturbation theory with r²SCAN.", "By direction, the solution came to 0.44 W/(m K) in the plane of a and b, and 0.42 along c.", "The heat capacity is 1.69 MJ/(m³ K). In displacements as large as classical thermal motion's, the cubic forces are 32% of the harmonic ones. The strongest bonds set that figure, which says little of a loosely held atom. Over all the modes, most of which carry little heat, the phonons' widths are on average 12.3% of their frequencies, and would be 7.0% without four-phonon scattering. Four-phonon collisions make 46% of the scattering of those that carry the heat.", "Half of the heat is carried by phonons below 23 cm⁻¹, and nine tenths below 101, in a spectrum that reaches 383 and whose widest gap runs from 112 to 141. Half is carried by free paths of over 6.8 nm, in modes that hold 0.46% of the heat capacity. Half is carried by phonons that are faster than 1.6 km/s, and half by those that live longer than 3.7 ps. These medians follow whichever modes still carry the heat, so more scattering can raise them.", "By frequency, in steps of 50 cm⁻¹ from zero, the shares of the heat are 78, 11, 2, 1, 1 and 1%, with 5% above 300. By branch, counted from the lowest at each wavevector, the first 6 carry 33, 29, 7, 4, 7 and 3%, and the other 18 together 16%.", "These are the 8 modes with the largest shares of the heat on this mesh of 1,210 wavevectors, each with its number of equivalent wavevectors, its frequency, speed and lifetime, and their joint share: branch 2 at q = (1/11, 0, 0), ×4, 11 cm⁻¹, 2.0 km/s, 34 ps, 7.0%; branch 1 at q = (1/11, 0, 0), ×4, 10 cm⁻¹, 1.9 km/s, 27 ps, 5.4%; branch 1 at q = (1/11, 0, 1/5), ×8, 11 cm⁻¹, 1.4 km/s, 27 ps, 5.2%; branch 1 at q = (1/11, 1/11, 1/5), ×8, 14 cm⁻¹, 1.7 km/s, 13 ps, 3.2%; branch 2 at q = (1/11, 0, 1/5), ×8, 19 cm⁻¹, 2.1 km/s, 7.0 ps, 3.1%; branch 2 at q = (1/11, 1/11, 1/5), ×8, 15 cm⁻¹, 1.6 km/s, 12 ps, 2.9%; branch 1 at q = (1/11, 1/11, 0), ×4, 10 cm⁻¹, 1.3 km/s, 26 ps, 2.2%; branch 3 at q = (0, 0, 1/5), ×2, 23 cm⁻¹, 3.6 km/s, 4.9 ps, 2.1%. The modes nearest Γ also stand for the longer waves that the mesh misses, so their shares, and those of the lowest frequencies, depend on the mesh. The four-phonon rates are sampled at random, so the lifetime and share of a mode that is scattered mostly that way can be far off.", "It would be 65% higher without four-phonon scattering, the same with one isotope of each element, and the same by relaxation times, which treat every collision as resisting the flow. Tunnelling between modes gives 47% of it, or 0.20 W/(m K), which is left out of the shares of the heat above. Our own correction for the longest sound waves, which phono3py's mesh samples poorly, gives 8% of the conductivity. In grains of 100 nm, whose walls scatter every phonon, it is 0.40 W/(m K), or 93% as much. Of the heat in those grains, tunnelling aside, half is carried below 27 cm⁻¹ and nine tenths below 107, and the lowest three branches carry 65%. With the bulk crystal's tunnelling, the conductivity within such a grain is 0.41 W/(m K) along a, 0.41 along b and 0.39 along c. Tunnelling isn't calculated again for the mean values without four-phonon scattering, with one isotope of each element and in grains, but is held at 0.20 W/(m K).", "By the fitted force constants, the lowest optical mode at Γ is 32 cm⁻¹, moving the atoms mostly perpendicular to c, with 82% of its kinetic energy on Ag (42% on Ag1 and 40% on Ag2) and 13% on S; and the lowest mode of the waves that double the cell, at the zone-boundary point q = (0, 0, 1), is 32 cm⁻¹, moving the atoms mostly perpendicular to c, with 85% of its kinetic energy on Ag (47% on Ag2 and 38% on Ag1) and 13% on S. Under 40 cm⁻¹ the fit can be off by tens of cm⁻¹, and can hide a weak instability.", "At 600 K its phonons are strongly damped. Heat then also shifts their frequencies, which is left out, and can change the value by a third or more.", "A separate calculation of its harmonic spectrum, by frozen waves, found no imaginary mode at its own wavevectors."]}, "run_times": {"this_property": ["Drawing of randomly displaced supercells: 2 s on 4 vCPUs (AMD EPYC).", "r²SCAN single point, 96 runs: from 7 s (40 atoms, 9 k-points) to 22 s (24 atoms, 32 k-points) on 16 vCPUs, summing to 17 min.", "r²SCAN single point, 86 runs: from 12 s (24 atoms, 9 k-points) to 28 s (32 atoms, 9 k-points) on 4 vCPUs (AMD EPYC), summing to 29 min.", "r²SCAN DFPT permittivity and Born charges with their ground state (8 atoms, 128 k-points, further k-points of its own for the field's response): 29 s on 16 vCPUs (AMD EPYC).", "phono3py and FourPhonon, phonon Boltzmann transport with three-phonon scattering and randomly sampled four-phonon processes, after a fit of force constants to given forces (8 atoms, 1,210 three-phonon q-points): 2.7 min on 16 vCPUs (AMD EPYC).", "Together these used 7.3 vCPU-hours."]}}